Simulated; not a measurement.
{"series": "the O 1s line of O that is bonded to one Al and one H at an interface, from that of the amorphous Al₂O₃ there, by the stack", "what_changes": "the stack, and the atom's own place and strain", "about": "These values are gathered from the members' own records, and the series may have further members that aren't given here. A pair of members is compared in the methods that have both. The methods disagree on it if two put it in opposite orders, each by more than any stated margin, and it's otherwise too close to tell if one is within that margin. Signs are counted likewise. A percentage is null where the mean size is within the margin. Agreement between methods doesn't show that they're right.", "quantities": [{"quantity": "its shift, in eV", "methods_and_checks": [{"for": ["O132 in a stack of amorphous Al₂O₃ on monolayer MoS₂, 0.9 Å into the amorphous Al₂O₃ from interface 2"], "about": "XPS binding energies by ΔSCF in VASP 6.6.1, with plane waves to 420 eV and PAW potentials, in the screened hybrid HSE06, the meta-GGA r²SCAN and the GGA PBEsol, each self-consistent. A binding energy is the total energy with one core electron taken from one atom, less the ground state's, with the atoms held. The valence electrons relax about the hole. The hole is spherical and has no spin, and the other core electrons are frozen, so there are no multiplets, spin–orbit splittings, satellites or widths. The structures were relaxed beforehand in our DFT code's HSE06 with D3(BJ). The runs have the one k-point (¼, ¼, ¼). The electron leaves the cell, and the hole's periodic images are removed by this study's own solution of Komsa and Pasquarello's model, with the layers' calculated optical permittivities. That leaves a lone hole at its nearest interface, with the thick layer on each side going on for ever, and with any layer of under 8.5 Å between them as it is. No layer has free carriers. That model has 0.9 Å of vacuum on each side of the monolayer, which best fitted the calculated potential about holes in such stacks. Each binding energy is calculated as a difference from the same line in a gas, and put on an absolute scale by the measured O 1s at 539.9 eV in H₂O (as given in Huang, J. Chem. Theory Comput., 20, 7990, 2024). A shift uses no measured value. The valence edge of monolayer MoS₂ is the lone sheet's, at the layer's middle in the clean stack, in each functional's own bands, and a crystal's includes spin–orbit coupling. Its distance from this cell's last filled level is our DFT code's, with r²SCAN's for PBEsol. A measurement from the Fermi level is higher by that level's height over the edge. Against measurements, this study's HSE06 values (r²SCAN's at metals) were off on average by 0.32 eV (28.4%) in 55 shifts of atoms at interfaces or defects (with the right sign in 50 of the 51 of 0.3 eV or more), 0.33 eV (12.1%) in 16 shifts between layers (with the right sign in 16 of the 16 of 0.3 eV or more) and 0.42 eV (42% of a typical shift of 1 eV) in 38 lines counted from another element's or from a metal's Fermi level. Our marks are 25% with nine right signs in ten for each of the first two groups, and 0.5 eV for the third. By those, the first misses. Without GeO₂'s values, whose miss led us to change Ge's PAW file, the first group was 0.29 eV (26.6%) off, and the first misses. 49 more measured values have no calculated one. A measured peak's assignment to a bonding is itself often inferred, and some were measured on another shell, as Ga's and Ge's 3d. Of the shifts in the first two groups, O's 12 were 0.50 eV (32.1%) off. As a test of the frozen core, HSE06's shifts between gas molecules were set against all-electron ΔSCF in PySCF: O 1s was, on average over 15 shifts, 0.02 eV (1%) off. Each value is one atom's, in one small model, and atoms of one bonding differ by a few tenths of an eV in a glass. The core is frozen but for the hole."}, {"for": ["O134 in a stack of amorphous Al₂O₃ on monolayer WSe₂, 1.1 Å into the amorphous Al₂O₃ from interface 2"], "about": "XPS binding energies by ΔSCF in VASP 6.6.1, with plane waves to 420 eV and PAW potentials, in the screened hybrid HSE06, the meta-GGA r²SCAN and the GGA PBEsol, each self-consistent. A binding energy is the total energy with one core electron taken from one atom, less the ground state's, with the atoms held. The valence electrons relax about the hole. The hole is spherical and has no spin, and the other core electrons are frozen, so there are no multiplets, spin–orbit splittings, satellites or widths. The structures were relaxed beforehand in our DFT code's HSE06 with D3(BJ). The runs have the one k-point (¼, ¼, ¼). The electron leaves the cell, and the hole's periodic images are removed by this study's own solution of Komsa and Pasquarello's model, with the layers' calculated optical permittivities. That leaves a lone hole at its nearest interface, with the thick layer on each side going on for ever, and with any layer of under 8.5 Å between them as it is. No layer has free carriers. That model has 0.9 Å of vacuum on each side of the monolayer, which best fitted the calculated potential about holes in such stacks. Each binding energy is calculated as a difference from the same line in a gas, and put on an absolute scale by the measured O 1s at 539.9 eV in H₂O (as given in Huang, J. Chem. Theory Comput., 20, 7990, 2024). A shift uses no measured value. The valence edge of monolayer WSe₂ is the lone sheet's, at the layer's middle in the clean stack, in each functional's own bands, and a crystal's includes spin–orbit coupling. Its distance from this cell's last filled level is our DFT code's, with r²SCAN's for PBEsol. A measurement from the Fermi level is higher by that level's height over the edge. Against measurements, this study's HSE06 values (r²SCAN's at metals) were off on average by 0.32 eV (28.4%) in 55 shifts of atoms at interfaces or defects (with the right sign in 50 of the 51 of 0.3 eV or more), 0.33 eV (12.1%) in 16 shifts between layers (with the right sign in 16 of the 16 of 0.3 eV or more) and 0.42 eV (42% of a typical shift of 1 eV) in 38 lines counted from another element's or from a metal's Fermi level. Our marks are 25% with nine right signs in ten for each of the first two groups, and 0.5 eV for the third. By those, the first misses. Without GeO₂'s values, whose miss led us to change Ge's PAW file, the first group was 0.29 eV (26.6%) off, and the first misses. 49 more measured values have no calculated one. A measured peak's assignment to a bonding is itself often inferred, and some were measured on another shell, as Ga's and Ge's 3d. Of the shifts in the first two groups, O's 12 were 0.50 eV (32.1%) off. As a test of the frozen core, HSE06's shifts between gas molecules were set against all-electron ΔSCF in PySCF: O 1s was, on average over 15 shifts, 0.02 eV (1%) off. Each value is one atom's, in one small model, and atoms of one bonding differ by a few tenths of an eV in a glass. The core is frozen but for the hole."}], "members": [{"member": "O132 in a stack of amorphous Al₂O₃ on monolayer MoS₂, 0.9 Å into the amorphous Al₂O₃ from interface 2", "note": "The disorder of so small a cell leaves a built-in field of about 0.4 V/nm in the film, in HSE06, which shifts its levels with depth.", "HSE06": 0.78, "r²SCAN": 0.75, "PBEsol": 0.71}, {"member": "O134 in a stack of amorphous Al₂O₃ on monolayer WSe₂, 1.1 Å into the amorphous Al₂O₃ from interface 2", "HSE06": -0.27, "r²SCAN": -0.26, "PBEsol": -0.27}], "agreement": {"margin": 0.1, "all methods": {"on_each_member's_sign": {"agree": 2, "disagree": 0}, "on_each_pair's_order": {"agree": 1, "disagree": 0}}, "r²SCAN against HSE06": {"on_each_member's_sign": {"agree": 2, "disagree": 0}, "on_each_pair's_order": {"agree": 1, "disagree": 0}, "mean_difference": -0.01, "mean_absolute_difference_as_percent_of_the_mean_size": 3.8, "mean_absolute_difference_in_changes_between_members_as_percent_of_their_mean_size": 3.8}, "PBEsol against HSE06": {"on_each_member's_sign": {"agree": 2, "disagree": 0}, "on_each_pair's_order": {"agree": 1, "disagree": 0}, "mean_difference": -0.035, "mean_absolute_difference_as_percent_of_the_mean_size": 6.7, "mean_absolute_difference_in_changes_between_members_as_percent_of_their_mean_size": 6.7}}}]}